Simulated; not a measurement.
{"formula": "Ba4YbMn3O12", "space_group": "R-3m", "property": "magnetic ground state among collinear orders", "method": {"name": "r²SCAN+U (U = 1.7 eV on Mn)", "program": "dft", "known_error": "On oxides and halides with a U in our tests, it told rightly whether a magnet has a net moment or is an antiferromagnet in 158 of 184, missed measured ordered moments by 0.3 μB on average, and gave an order to 10 of 11 that really have none."}, "notes": ["The moments are spins alone, and a site's is that within a sphere whose radius is about 0.4 of its atom's shortest bond.", "A label such as Mn1 counts that element's sites, in the structure's order.", "The values with spin–orbit coupling rest on a further run, with no atom moved and the spins started along c. All the others leave it out.", "The polarisation is averaged over about 0.1 eV.", "r²SCAN binds trivalent Yb too weakly, by about 0.6 eV for each Yb atom beyond its usual error, and divalent YbCl₂ by 0.4, in our tests against measurement. It also puts Yb's filled 4f levels too high, which narrows the gap of a compound of divalent Yb or closes it."], "caution": "Some of these results are doubtful; see the notes after them.", "values": {"magnetic_order": "ferrimagnetic", "kind_of_order_is_decided_in_this_method": true, "net_moment_μB_per_formula_unit": 1.0, "magnetisation_T": 0.043, "site_moments_μB": {"Yb": -1.08, "Mn1": -2.53, "Mn2": 2.48, "O1": -0.06, "O2": -0.07}, "spin_polarisation_at_fermi_level_percent": 93, "whole_band_gap_of_the_insulating_spin_eV": 3.0, "with_spin_orbit": {"sizes_of_spin_moments_μB": {"Yb": 1.01, "Mn": 2.5}, "net_spin_moment_μB_per_formula_unit": 1.11}, "without_it_on_the_same_k_points": {"sizes_of_spin_moments_μB": {"Yb": 1.08, "Mn": 2.5}, "net_spin_moment_μB_per_formula_unit": 1.0}, "list_of_orders": [{"order": "spins opposed in all of the Mn1–Mn2 pairs at 2.54 Å, 2/3 of the Mn2–Mn2 pairs at 5.49 Å and 2/3 of the Mn2–Yb pairs at 3.99 Å", "energy_meV_per_magnetic_atom": -10.5}, {"order": "the ground state's order (spins opposed in all of the Mn1–Mn2 pairs at 2.54 Å, none of the Mn2–Mn2 pairs at 5.49 Å and all of the Mn2–Yb pairs at 3.99 Å)", "energy_meV_per_magnetic_atom": -4.9}, {"order": "spins opposed in none of the Mn1–Mn2 pairs at 2.54 Å, 2/3 of the Mn2–Mn2 pairs at 5.49 Å and 2/3 of the Mn2–Yb pairs at 3.99 Å", "energy_meV_per_magnetic_atom": -4.0}, {"order": "Mn opposed to Yb (spins opposed in none of the Mn1–Mn2 pairs at 2.54 Å, none of the Mn2–Mn2 pairs at 5.49 Å and all of the Mn2–Yb pairs at 3.99 Å)", "energy_meV_per_magnetic_atom": 0}]}, "structure": {"cell": {"a": 5.783, "c": 28.255}, "sites": [["Ba", "6c", 0, 0, 0.1296], ["Ba", "6c", 0, 0, 0.2843], ["Yb", "3a", 0, 0, 0], ["Mn", "3b", 0, 0, 0.5], ["Mn", "6c", 0, 0, 0.4108], ["O", "18h", 0.1461, 0.8539, 0.4573], ["O", "18h", 0.158, 0.842, 0.623]], "relaxed_in": "r²SCAN+U (U = 1.7 eV on Mn)", "starting_structure": "a guess, made by putting other elements into another crystal's structure, and relaxing or resizing it with learned potentials"}, "ground_state": {"method": "r²SCAN+U", "program": "dft", "energy_above_hull_meV_per_atom": 0}, "notes_on_the_results": {"notes": ["By their coarse meshes of k-points, the list's energies can be several meV off.", "Mn spins are opposed in all of the Mn1–Mn2 pairs at 2.52 Å.", "This is the lowest state found from 24 collinear starts. The list's distances and energies, per Yb or Mn atom, are from rougher runs with fewer k-points, on the structure to which parallel spins first relaxed. With the two compared states relaxed and with the full k-points, this state lies 7.8 meV per Yb or Mn atom below the state that parallel spins led to. The order that is lowest in the list ends 4.1 meV per Yb or Mn atom above this one. Some spins of a parallel start turned over by themselves, so there is no relaxed parallel state to compare with. The list leaves out further states, from +3.7 up.", "The state that parallel spins led to gains 13.9 meV per Yb or Mn atom on leaving the crystal's symmetry, under which the electrons share a degenerate level's orbitals equally. That comes from filling some of those orbitals rather than others, together with the distortion, and mostly from the filling if the atoms hardly move. The comparison of the orders allows for it.", "A distortion to a lower symmetry strains the crystal by up to 0.6% and shifts atoms by up to 0.10 Å, which is averaged out in the structure that is given.", "The electrons with a U may settle in several states, and this is the lowest that a search found in this cell.", "It is a half-metal, with its gap in the minority spin. The polarisation's average reaches an edge of that gap, so the polarisation isn't a half-metal's 100% in the other spin, and the crystal may only be near one.", "The crystal comes out as a metal with its U, which suits insulators: a U favours moments, and an order of charges or orbitals that would open a gap can be missed."]}}